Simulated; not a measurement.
{"formula": "Ir4PdAl5", "space_group": "P4/mmm", "property": "optical response and colour of a metal", "method": {"name": "r²SCAN", "program": "dft", "known_error": "In our tests on 21 metals, its reflectance near 633 nm missed the measured one by 4 percentage points in the median, but by 19 to 28 in copper, TiN and AuAl₂, and in an earlier test by 38 in VN."}, "notes": ["The spectrum is that of independent particles, without local fields or spin–orbit coupling. The free electrons' damping isn't calculated, but taken as 0.1 eV. The transitions between bands are smeared by 0.1 eV, and their lifetimes, which would smooth peaks and dips, are left out.", "A reflectance is a flat surface's at normal incidence, and the colour is that of its mirror reflection in daylight. They and ε are means over polarisations. The film is free-standing and has that mean ε, and the sunlight is AM1.5G. The sphere is far smaller than the wavelength, and a value for a range is a mean over photon energy. The dip is the lowest clear local minimum from 390 to 750 nm, and its place is only rough.", "The lowest plasmon is taken as the first energy at which ε₁ rises through zero with an ε₂ under 2, or under 5 if that zero is sharp. The strongest peak of energy loss can lie far higher. Over 8 eV ε₁ often grazes zero, so the plasmon can be many eV wide, and another zero could have counted. Its energy hasn't been tested against measurement."], "values": {"unscreened_plasma_energy_of_free_electrons_eV": 4.58, "least_unscreened_plasma_energy_over_polarisations_eV": 4.23, "polarisation_of_plasmon_and_onset": "along c", "lowest_plasmon_eV": 20.94, "interband_onset_eV": null, "reflectance_percent": {"450 nm": 38, "550 nm": 46, "633 nm": 53, "650 nm": 54}, "permittivity_at_633_nm": {"ε1": -2.7, "ε2": 13}, "dip_in_reflectance": {"wavelength_nm": 400, "reflectance_percent": 34}, "interband_ε2": {"0.5 eV": 29, "0.75 eV": 25, "1 eV": 42, "1.25 eV": 32, "1.5 eV": 19, "2 eV": 12, "3 eV": 8.7, "5 eV": 7.9}, "plasmonic_quality_−ε1/ε2_at_633_nm": 0.2, "colour_CIELAB": {"L*": 74, "a*": 3, "b*": 11, "C*": 11}, "sunlight_absorbed_by_an_opaque_piece_percent": 45, "daylight_through_a_10_nm_film_percent": 39, "width_of_hyperbolic_range_eV": 0.0, "absorption_of_a_small_sphere_in_water_um2_per_um3": {"400 to 700 nm": 20, "700 to 1350 nm": 5.6}, "mean_interband_ε2_from_800_to_2500_nm": 30}, "structure": {"cell": {"a": 2.95, "c": 15.626}, "sites": [["Ir", "2g", 0, 0, 0.206], ["Ir", "2g", 0, 0, 0.4028], ["Pd", "1a", 0, 0, 0], ["Al", "1d", 0.5, 0.5, 0.5], ["Al", "2h", 0.5, 0.5, 0.1056], ["Al", "2h", 0.5, 0.5, 0.3038]], "relaxed_in": "r²SCAN", "starting_structure": "a calculated one from the Alexandria database"}, "ground_state": {"method": "r²SCAN", "program": "dft", "energy_above_hull_meV_per_atom": 8, "magnetic_order": "none"}, "notes_on_the_results": {"notes": ["The DFT code found the electrons' ground state again for the spectrum, with its own PAW datasets, at the structure that an earlier build had relaxed. The spectrum's ε₁ includes, at each photon energy, the part from the empty bands above those that are summed, and from the atoms' cores where their datasets allow that.", "The free electrons' plasma energy is 4.58 eV (4.2 across c and 5.2 along c). The plasmon is given for light polarised along c, where the crystal conducts best. That polarisation's ε₁ first rises through zero at 0.70 eV, but with an ε₂ of 34 that is too damped to count as a plasmon. The lowest zero that is sharp, or has little loss, is the plasmon at 20.94 eV.", "Up to 8 eV, the mean ε₂ of the transitions between bands has local peaks of 42 at 1.0 eV and 11 at 3.7 eV. For light polarised along c, the ε₂ of the transitions between bands is already over 1 at 0.3 eV, the lowest energy that is looked at, so no onset is given. A clear window, in which it stays under 1 just above the plasmon, is looked for only where the plasmon lies under 5 eV.", "At 633 nm, by axis, ε is 0.99 + 14i across c and −10 + 11i along c. Depending on the polarisation, it reflects 46% across c and 67% along c, a contrast of 20 points by the unrounded values.", "Between 0.5 and 5 eV, a small sphere of it in water absorbs with its most prominent peak at 2.83 eV, where its cross-section for each volume is 24 μm² per μm³ and ε is −0.76 + 6.5i for the polarisation that absorbs most. By 5 eV that cross-section has risen further, to 50. The sphere's plasmon needs ε₁ near −3.5 and a small ε₂.", "From 1.64 eV to 2.89 eV, ε₁ is negative for one polarisation and positive for another, and that is the widest of several such stretches. But to count as hyperbolic it has to be larger in size than ε₂ in both, and no such range is 0.05 eV wide. Within that stretch it comes nearest at 2.50 eV, where ε is 4.1 + 9.9i across c and −3.2 + 7.6i along c."]}, "run_times": {"this_property": ["r²SCAN single point with independent-particle optics (10 atoms, 484 k-points, 68 empty bands, k·p interpolation between 242 of the k-points): 36 s on 16 vCPUs (Intel Xeon)."]}}